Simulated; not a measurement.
{"material": "TiAl₂ on GaN(000-1)", "family": "contacts to nitride semiconductors", "design": {"semiconductor": "GaN", "face": "(000-1)", "contact": "TiAl2"}, "name": "TiAl₂ on GaN(000-1)", "semiconductor": "GaN", "semiconductor_face": "(000-1)", "contact": "TiAl2", "contact_structure": "relaxed from COD 1528043", "contact_space_group": "Cmmm", "spin": "none, so any magnetic order is left out", "terminating_element": null, "segregated_element": null, "method": "Periodic cells of alternating semiconductor and contact, each with two interfaces and its own orientation of the contact, which takes the strain. The learned potential PET-MAD chose each cell's endings and arrangement. Our DFT code then relaxed all but the semiconductor's middle in r²SCAN (PAW, 480 eV). A barrier joins r²SCAN's Fermi level to the bulk's HSE06 band edges through the electrostatic potential in that middle, with spin–orbit coupling in the valence edge. It is the named face's, and the interface energy is the mean of that face's and the opposite one's. The interface energy is against the bulk semiconductor and the strained contact, whose strain energy is the learned potential's, at the chemical potentials given, which are in the middle of any range that is left free, and against the pure element for any added atoms. That with no reservoir has each cell at the potentials that favour it least, of those that the two crystals allow. A relaxation has settled once its forces are under 0.12 eV/Å and the next step promises under 0.03 eV, or once they are under 0.35 eV/Å and two steps have gained under 0.03 eV.", "check_against_measurements": {"summary": "This method failed its comparison with measurements on such contacts. Against published electron barriers of 13 contacts on GaN and AlN, it was 1.16 eV off (root mean square), though studies of n-type and p-type layers differ by more than that among themselves. Within one study, the difference between two contacts was 1.00 eV off, which is worse than the 0.42 eV of predicting none. AlGaN₂, BN, most compounds and interface energies are unchecked. That comparison came before the search was made to favour stoichiometric faces, and a rerun of most of its cases was still worse than predicting none. The calculated gaps of GaN and AlN are 3.15 and 5.61 eV, against a measured 3.43 (Liu et al., MRS Proceedings) and 6.02 (Physical Review B 82, 075208, 2010). So these values are this method's, and aren't known to be a real contact's.", "properties": {}}, "notes": ["on this polar face the barrier is rough, as the potential's slope in the semiconductor's middle is followed in a straight line to the face", "every interface is clean and at 0 K; the search lets the outer 3 to 4 Å of each crystal mix, which for a reactive metal can take up most or all of the contact, as that may be only 11 Å thick", "the search is short and can miss the lowest arrangement, and the barriers have no image lowering or band bending", "the k-mesh is shifted to leave out the zone's centre, so states at a band's very edge aren't sampled; a negative barrier means that the Fermi level lies in the band, and its size is rough", "VASP supplied the band edges' small steps from the k-mesh to the true extrema, and the spin–orbit shift", "in choosing the cells, any more or less N than a stoichiometric face has was priced at whichever end of the semiconductor's range of chemical potentials favours it least", "the search could add or remove outer atoms, so the element that meets the contact needn't be the one that usually ends this face"], "caution": "Some of these results are doubtful; see the notes after them.", "electron_barrier_eV": 0.57, "hole_barrier_eV": 2.58, "hse06_band_gap_eV": 3.15, "interface_energy_J_per_m2": -0.4, "interface_energy_with_no_reservoir_J_per_m2": 0.52, "values_are": "means over the cells", "cells_without_a_result": 0, "barrier_standard_error_eV": 0.22, "barrier_standard_error_is": "from these cells' scatter", "chemical_potentials_against_the_elements_eV": {"Ga": -0.65, "N": -0.65, "Ti": -0.71, "Al": -0.36}, "cells": [{"contact_face": "(010)", "contact_strains_percent": [5.7, -6.7], "area_angstrom2": 61.6, "formula": "Al48Ga55N63Ti23", "electron_barrier_eV": 0.37, "hole_barrier_eV": 2.78, "interface_energy_J_per_m2": -0.58, "rough_electron_barrier_at_the_opposite_face_eV": 0.5, "k_mesh": [4, 4, 1], "largest_force_eV_per_angstrom": 0.1, "relaxation_settled": true, "thickest_mixed_layer_angstrom": 0.7, "contact_atoms": 71, "contact_atoms_over_3.6_angstrom_from_the_semiconductors": 48, "structure_from_the_learned_potential": {"lattice_angstrom": [[6.377, 5.523, 0.0], [-7.971, 2.761, 0.0], [1.325, -4.338, 39.988]], "species": ["Al", "Ti", "Al", "Al", "Al", "Ti", "Ti", "Ti", "Al", "Al", "N", "N", "Ti", "Al", "Al", "N", "Ti", "Ti", "N", "N", "N", "N", "N", "N", "Ga", "Ga", "Ga", "Ga", "N", "Ga", "Ga", "N", "N", "Ga", "N", "N", "Ga", "Ga", "Ga", "Ga", "Ga", "Ga", "Ga", "N", "N", "N", "N", "N", "N", "N", "Ga", "Ga", "Ga", "Ga", "Ga", "Ga", "Ga", "N", "N", "N", "N", "N", "N", "N", "Ga", "Ga", "Ga", "Ga", "Ga", "Ga", "Ga", "N", "N", "N", "N", "N", "N", "N", "Ga", "Ga", "Ga", "Ga", "Ga", "Ga", "Ga", "N", "N", "N", "N", "N", "N", "N", "Ga", "Ga", "Ga", "Ga", "Ga", "Ga", "Ga", "N", "N", "N", "N", "N", "N", "N", "Ga", "Ga", "Ga", "Ga", "Ga", "Ga", "Ga", "N", "N", "N", "N", "N", "N", "N", "Ga", "Al", "Ga", "Ga", "Ga", "Ga", "Ga", "N", "N", "N", "N", "N", "N", "N", "Al", "Al", "Al", "Al", "Al", "Al", "Al", "Ti", "Ti", "Ti", "Ti", "Al", "Al", "Al", "Al", "Al", "Al", "Al", "Al", "Ti", "Ti", "Ti", "Ti", "Al", "Al", "Al", "Al", "Al", "Al", "Al", "Al", "Ti", "Ti", "Ti", "Ti", "Al", "Al", "Al", "Al", "Al", "Al", "Al", "Al", "Ti", "Ti", "Ti", "Ti", "Al", "Al", "Al", "Al", "Al", "Al", "Al", "Al"], "cartesian_positions_angstrom": [[0.051, 2.891, -13.041], [-6.495, 3.226, -13.08], [1.258, 6.238, -13.01], [-2.689, 7.723, -13.067], [-3.891, 4.136, -13.069], [2.773, 3.831, -13.113], [-1.38, 5.23, -13.228], [-2.547, 1.779, -13.279], [-7.977, 2.753, -10.641], [1.586, 2.696, -10.75], [-1.549, 0.948, -10.013], [3.18, 3.662, -10.244], [-0.043, 5.5, -10.667], [-3.14, 5.543, -10.78], [-4.744, 2.747, -10.754], [0.044, 3.635, -10.038], [-1.672, 2.836, -10.753], [3.222, 5.61, -10.786], [1.607, 6.475, -10.049], [-3.249, 3.736, -10.027], [-1.636, 6.471, -10.001], [-6.36, 3.638, -10.165], [-1.6, 2.767, -7.455], [3.19, 5.503, -7.489], [1.598, 6.44, -8.06], [-3.196, 3.691, -8.065], [-6.366, 3.664, -8.121], [-1.603, 6.442, -8.043], [0.004, 5.513, -7.467], [-1.589, 0.927, -8.048], [0.003, 3.665, -8.06], [1.612, 2.746, -7.509], [-4.784, 2.755, -7.47], [3.189, 3.678, -8.147], [-3.21, 5.532, -7.472], [0.011, 0.007, -7.466], [-4.785, 2.762, -5.495], [-3.196, 5.527, -5.496], [-1.596, 2.764, -5.485], [0.002, 5.52, -5.49], [0.007, 0.004, -5.492], [1.603, 2.757, -5.513], [3.189, 5.514, -5.5], [-6.375, 3.685, -4.884], [3.184, 3.681, -4.883], [-3.193, 3.685, -4.884], [-1.595, 6.442, -4.887], [-1.597, 0.917, -4.888], [0.007, 3.676, -4.889], [1.597, 6.442, -4.887], [-6.377, 3.682, -2.917], [3.188, 3.682, -2.917], [-3.188, 3.682, -2.917], [-1.594, 6.443, -2.917], [-1.594, 0.92, -2.917], [0.0, 3.682, -2.917], [1.594, 6.443, -2.917], [-4.783, 2.761, -2.277], [-3.188, 5.522, -2.277], [-1.594, 2.761, -2.277], [0.0, 5.522, -2.277], [0.0, 0.0, -2.277], [1.594, 2.761, -2.277], [3.188, 5.522, -2.277], [-4.783, 2.761, -0.32], [-3.188, 5.522, -0.32], [-1.594, 2.761, -0.32], [0.0, 5.522, -0.32], [0.0, 0.0, -0.32], [1.594, 2.761, -0.32], [3.188, 5.522, -0.32], [-6.377, 3.682, 0.32], [3.188, 3.682, 0.32], [-3.188, 3.682, 0.32], [-1.594, 6.443, 0.32], [-1.594, 0.92, 0.32], [0.0, 3.682, 0.32], [1.594, 6.443, 0.32], [-6.377, 3.682, 2.277], [3.188, 3.682, 2.277], [-3.188, 3.682, 2.277], [-1.594, 6.443, 2.277], [-1.594, 0.92, 2.277], [0.0, 3.682, 2.277], [1.594, 6.443, 2.277], [-4.783, 2.761, 2.917], [-3.188, 5.522, 2.917], [-1.594, 2.761, 2.917], [0.0, 5.522, 2.917], [0.0, 0.0, 2.917], [1.594, 2.761, 2.917], [3.188, 5.522, 2.917], [-4.783, 2.762, 4.862], [-3.184, 5.528, 4.861], [-1.592, 2.764, 4.862], [0.0, 5.526, 4.862], [0.001, 0.003, 4.861], [1.594, 2.762, 4.861], [3.188, 5.527, 4.861], [-6.378, 3.682, 5.516], [3.188, 3.684, 5.504], [-3.189, 3.686, 5.505], [-1.592, 6.449, 5.52], [-1.594, 0.921, 5.512], [0.002, 3.686, 5.515], [1.592, 6.443, 5.517], [3.188, 3.684, 7.438], [-3.19, 3.69, 7.441], [-1.592, 0.923, 7.45], [-6.378, 3.676, 7.456], [0.002, 3.69, 7.454], [1.588, 6.437, 7.458], [-1.59, 6.462, 7.462], [-1.598, 2.768, 8.089], [-3.189, 5.534, 8.095], [3.188, 5.518, 8.101], [-4.774, 2.756, 8.104], [1.6, 2.759, 8.104], [-0.012, 5.523, 8.136], [-0.004, 0.019, 8.149], [-1.599, 2.783, 10.012], [-0.004, 0.045, 10.026], [-3.184, 5.56, 10.02], [3.191, 5.509, 10.031], [1.621, 2.731, 10.03], [-4.753, 2.737, 10.036], [-0.029, 5.523, 10.085], [-1.59, 0.931, 10.676], [-6.377, 3.624, 10.68], [-3.174, 3.727, 10.683], [-1.614, 6.55, 10.684], [1.588, 6.406, 10.704], [0.004, 3.644, 10.703], [3.188, 3.674, 10.731], [-1.907, 6.833, 12.538], [0.243, 3.307, 12.548], [-1.774, 1.254, 12.558], [-6.226, 3.326, 12.564], [-3.254, 3.914, 12.577], [1.659, 6.196, 12.593], [3.174, 3.666, 12.65], [-0.009, 0.916, 14.539], [-3.973, 2.288, 14.545], [-2.887, 5.715, 14.64], [1.291, 4.38, 14.645], [-0.226, 6.728, 14.641], [-1.375, 3.381, 14.668], [-5.411, 4.698, 14.717], [3.811, 5.396, 14.719], [-0.798, 5.057, 16.637], [3.186, 3.669, 16.672], [-6.003, 2.954, 16.609], [-1.975, 1.621, 16.614], [1.811, 6.099, 16.775], [-2.205, 7.47, 16.784], [-3.408, 4.0, 16.773], [0.607, 2.631, 16.787], [-3.984, 2.286, 18.744], [0.0, 0.906, 18.739], [-2.792, 5.736, 18.734], [1.199, 4.361, 18.737], [-0.204, 6.776, 18.74], [3.789, 5.404, 18.741], [-5.387, 4.698, 18.74], [-1.395, 3.326, 18.741], [1.792, 6.085, 20.692], [-2.191, 7.464, 20.687], [-3.387, 4.013, 20.688], [0.598, 2.636, 20.691], [-5.981, 2.978, 20.827], [-1.992, 1.598, 20.833], [3.189, 3.669, 20.826], [-0.799, 5.05, 20.829], [-0.202, 6.78, 22.776], [3.788, 5.391, 22.78], [-5.383, 4.699, 22.773], [-1.393, 3.328, 22.784], [-3.987, 2.276, 22.924], [-0.001, 0.921, 22.927], [-2.794, 5.729, 22.919], [1.201, 4.366, 22.934], [-3.394, 3.979, 24.864], [0.607, 2.656, 24.902], [-2.206, 7.461, 24.832], [1.816, 6.086, 24.918], [-5.986, 2.982, 24.887], [-1.98, 1.604, 24.872], [3.168, 3.637, 24.865], [-0.776, 5.074, 24.882]]}, "structure_relaxed_in_r2scan": {"lattice_angstrom": [[6.377, 5.523, 0.0], [-7.971, 2.761, 0.0], [1.316, -4.335, 39.943]], "species": ["Al", "Ti", "Al", "Al", "Al", "Ti", "Ti", "Ti", "Al", "Al", "N", "N", "Ti", "Al", "Al", "N", "Ti", "Ti", "N", "N", "N", "N", "N", "N", "Ga", "Ga", "Ga", "Ga", "N", "Ga", "Ga", "N", "N", "Ga", "N", "N", "Ga", "Ga", "Ga", "Ga", "Ga", "Ga", "Ga", "N", "N", "N", "N", "N", "N", "N", "Ga", "Ga", "Ga", "Ga", "Ga", "Ga", "Ga", "N", "N", "N", "N", "N", "N", "N", "Ga", "Ga", "Ga", "Ga", "Ga", "Ga", "Ga", "N", "N", "N", "N", "N", "N", "N", "Ga", "Ga", "Ga", "Ga", "Ga", "Ga", "Ga", "N", "N", "N", "N", "N", "N", "N", "Ga", "Ga", "Ga", "Ga", "Ga", "Ga", "Ga", "N", "N", "N", "N", "N", "N", "N", "Ga", "Ga", "Ga", "Ga", "Ga", "Ga", "Ga", "N", "N", "N", "N", "N", "N", "N", "Ga", "Al", "Ga", "Ga", "Ga", "Ga", "Ga", "N", "N", "N", "N", "N", "N", "N", "Al", "Al", "Al", "Al", "Al", "Al", "Al", "Ti", "Ti", "Ti", "Ti", "Al", "Al", "Al", "Al", "Al", "Al", "Al", "Al", "Ti", "Ti", "Ti", "Ti", "Al", "Al", "Al", "Al", "Al", "Al", "Al", "Al", "Ti", "Ti", "Ti", "Ti", "Al", "Al", "Al", "Al", "Al", "Al", "Al", "Al", "Ti", "Ti", "Ti", "Ti", "Al", "Al", "Al", "Al", "Al", "Al", "Al", "Al"], "cartesian_positions_angstrom": [[0.058, 2.901, -13.079], [-6.511, 3.228, -13.142], [1.259, 6.245, -13.051], [-2.709, 7.698, -13.079], [-3.896, 4.146, -13.086], [2.744, 3.829, -13.178], [-1.402, 5.224, -13.233], [-2.535, 1.786, -13.278], [-7.978, 2.752, -10.664], [1.601, 2.714, -10.732], [-1.544, 0.956, -10.018], [3.199, 3.648, -10.18], [-0.067, 5.49, -10.691], [-3.141, 5.54, -10.772], [-4.751, 2.745, -10.769], [0.043, 3.65, -10.036], [-1.719, 2.849, -10.815], [3.213, 5.638, -10.802], [1.614, 6.487, -10.038], [-3.266, 3.734, -10.016], [-1.638, 6.476, -9.98], [-6.367, 3.649, -10.125], [-1.599, 2.77, -7.444], [3.194, 5.509, -7.471], [1.601, 6.444, -8.087], [-3.199, 3.689, -8.085], [-6.368, 3.668, -8.14], [-1.6, 6.444, -8.057], [0.008, 5.516, -7.448], [-1.588, 0.931, -8.084], [0.002, 3.669, -8.09], [1.611, 2.751, -7.489], [-4.788, 2.758, -7.452], [3.193, 3.681, -8.178], [-3.206, 5.53, -7.453], [0.01, 0.011, -7.448], [-4.786, 2.761, -5.505], [-3.197, 5.527, -5.507], [-1.596, 2.763, -5.499], [0.004, 5.518, -5.5], [0.006, 0.006, -5.503], [1.603, 2.757, -5.527], [3.19, 5.514, -5.516], [-6.374, 3.685, -4.864], [3.184, 3.681, -4.865], [-3.191, 3.684, -4.865], [-1.594, 6.443, -4.869], [-1.596, 0.918, -4.868], [0.007, 3.676, -4.869], [1.599, 6.441, -4.867], [-6.377, 3.682, -2.917], [3.188, 3.682, -2.917], [-3.188, 3.682, -2.917], [-1.594, 6.443, -2.917], [-1.594, 0.92, -2.917], [0.0, 3.682, -2.917], [1.594, 6.443, -2.917], [-4.783, 2.761, -2.277], [-3.188, 5.522, -2.277], [-1.594, 2.761, -2.277], [0.0, 5.522, -2.277], [0.0, 0.0, -2.277], [1.594, 2.761, -2.277], [3.188, 5.522, -2.277], [-4.783, 2.761, -0.32], [-3.188, 5.522, -0.32], [-1.594, 2.761, -0.32], [0.0, 5.522, -0.32], [0.0, 0.0, -0.32], [1.594, 2.761, -0.32], [3.188, 5.522, -0.32], [-6.377, 3.682, 0.32], [3.188, 3.682, 0.32], [-3.188, 3.682, 0.32], [-1.594, 6.443, 0.32], [-1.594, 0.92, 0.32], [0.0, 3.682, 0.32], [1.594, 6.443, 0.32], [-6.377, 3.682, 2.277], [3.188, 3.682, 2.277], [-3.188, 3.682, 2.277], [-1.594, 6.443, 2.277], [-1.594, 0.92, 2.277], [0.0, 3.682, 2.277], [1.594, 6.443, 2.277], [-4.783, 2.761, 2.917], [-3.188, 5.522, 2.917], [-1.594, 2.761, 2.917], [0.0, 5.522, 2.917], [0.0, 0.0, 2.917], [1.594, 2.761, 2.917], [3.188, 5.522, 2.917], [-4.782, 2.76, 4.874], [-3.182, 5.526, 4.872], [-1.591, 2.762, 4.874], [0.0, 5.524, 4.873], [0.002, 0.0, 4.871], [1.594, 2.76, 4.872], [3.189, 5.524, 4.873], [-6.377, 3.68, 5.514], [3.19, 3.68, 5.499], [-3.187, 3.684, 5.502], [-1.59, 6.449, 5.521], [-1.591, 0.92, 5.509], [0.004, 3.685, 5.512], [1.593, 6.44, 5.514], [3.194, 3.679, 7.448], [-3.186, 3.689, 7.455], [-1.587, 0.921, 7.464], [-6.375, 3.674, 7.471], [0.005, 3.69, 7.47], [1.587, 6.432, 7.473], [-1.586, 6.46, 7.483], [-1.594, 2.768, 8.081], [-3.184, 5.533, 8.09], [3.192, 5.514, 8.082], [-4.769, 2.753, 8.088], [1.604, 2.758, 8.095], [-0.01, 5.519, 8.14], [0.001, 0.017, 8.154], [-1.595, 2.776, 10.026], [0.004, 0.05, 10.061], [-3.17, 5.562, 10.044], [3.196, 5.504, 10.029], [1.627, 2.73, 10.042], [-4.748, 2.734, 10.041], [-0.026, 5.511, 10.124], [-1.598, 0.928, 10.67], [-6.358, 3.626, 10.676], [-3.172, 3.726, 10.664], [-1.608, 6.55, 10.7], [1.601, 6.402, 10.681], [0.01, 3.627, 10.717], [3.195, 3.674, 10.72], [-1.934, 6.898, 12.564], [0.284, 3.212, 12.568], [-1.803, 1.287, 12.567], [-6.185, 3.282, 12.574], [-3.308, 3.872, 12.56], [1.73, 6.234, 12.572], [3.172, 3.67, 12.647], [-0.01, 0.904, 14.473], [-3.987, 2.294, 14.488], [-2.898, 5.703, 14.622], [1.285, 4.395, 14.621], [-0.225, 6.721, 14.592], [-1.384, 3.378, 14.609], [-5.438, 4.698, 14.698], [3.826, 5.402, 14.695], [-0.802, 5.054, 16.577], [3.182, 3.668, 16.627], [-6.008, 2.946, 16.556], [-1.979, 1.628, 16.557], [1.815, 6.1, 16.74], [-2.216, 7.476, 16.746], [-3.419, 3.997, 16.739], [0.604, 2.626, 16.748], [-3.992, 2.288, 18.683], [-0.005, 0.908, 18.68], [-2.803, 5.737, 18.681], [1.194, 4.364, 18.684], [-0.21, 6.769, 18.679], [3.784, 5.403, 18.689], [-5.392, 4.696, 18.685], [-1.396, 3.332, 18.682], [1.782, 6.087, 20.622], [-2.193, 7.466, 20.626], [-3.395, 4.014, 20.621], [0.591, 2.634, 20.63], [-5.986, 2.977, 20.769], [-1.998, 1.598, 20.77], [3.181, 3.671, 20.766], [-0.801, 5.048, 20.773], [-0.205, 6.778, 22.695], [3.778, 5.386, 22.694], [-5.391, 4.705, 22.692], [-1.399, 3.327, 22.703], [-3.988, 2.281, 22.837], [-0.009, 0.912, 22.842], [-2.795, 5.731, 22.836], [1.185, 4.363, 22.854], [-3.398, 3.992, 24.778], [0.587, 2.65, 24.826], [-2.206, 7.46, 24.758], [1.788, 6.097, 24.818], [-5.985, 2.986, 24.802], [-1.999, 1.599, 24.79], [3.158, 3.645, 24.8], [-0.786, 5.07, 24.806]]}}, {"contact_face": "(001)", "contact_strains_percent": [1.9, -2.5], "area_angstrom2": 70.4, "formula": "Al44Ga62N73Ti18", "electron_barrier_eV": 1.01, "hole_barrier_eV": 2.15, "interface_energy_J_per_m2": -0.3, "rough_electron_barrier_at_the_opposite_face_eV": 0.85, "depth_of_the_deepest_atom_whose_bonding_differs_from_the_bulks_angstrom": 5.3, "k_mesh": [4, 2, 1], "largest_force_eV_per_angstrom": 0.107, "relaxation_settled": true, "thickest_mixed_layer_angstrom": 3.2, "contact_atoms": 62, "contact_atoms_over_3.6_angstrom_from_the_semiconductors": 31, "structure_from_the_learned_potential": {"lattice_angstrom": [[-3.188, 5.523, 0.0], [-7.971, -8.284, 0.0], [-3.3, -4.832, 35.874]], "species": ["Al", "Al", "Ti", "Ti", "Al", "Ti", "Ti", "Ti", "Ti", "N", "N", "Al", "N", "Al", "Al", "N", "N", "Al", "N", "N", "Al", "Al", "Al", "Al", "N", "N", "N", "N", "N", "Ga", "N", "Ga", "Ga", "Ga", "Ga", "Ga", "N", "N", "Ga", "N", "N", "Ga", "Ga", "Ga", "Ga", "Ga", "Ga", "Ga", "Ga", "Ga", "N", "N", "N", "N", "N", "N", "N", "N", "Ga", "Ga", "Ga", "Ga", "Ga", "Ga", "Ga", "Ga", "N", "N", "N", "N", "N", "N", "N", "N", "Ga", "Ga", "Ga", "Ga", "Ga", "Ga", "Ga", "Ga", "N", "N", "N", "N", "N", "N", "N", "N", "Ga", "Ga", "Ga", "Ga", "Ga", "Ga", "Ga", "Ga", "N", "N", "N", "N", "N", "N", "N", "N", "Ga", "Ga", "Ga", "Ga", "Ga", "Ga", "Ga", "Ga", "N", "N", "N", "N", "N", "N", "N", "N", "Ga", "Ga", "Ga", "Ga", "Ga", "Ga", "Ga", "Ga", "N", "N", "N", "N", "N", "N", "N", "N", "Ga", "Ga", "Al", "Ga", "Ga", "Ga", "Ga", "Al", "N", "N", "N", "N", "N", "N", "N", "N", "Al", "Al", "Al", "Al", "Al", "Al", "Al", "Al", "Al", "Ti", "Ti", "Ti", "Al", "Ti", "Ti", "Ti", "Al", "Al", "Al", "Al", "Al", "Al", "Al", "Al", "Al", "Ti", "Ti", "Ti", "Al", "Al", "Al", "Ti", "Ti", "Ti", "Al", "Al", "Al", "Al", "Al", "Al", "Al", "Al", "Al"], "cartesian_positions_angstrom": [[-4.659, -1.22, -13.585], [-7.558, -3.966, -13.427], [-10.38, -1.086, -13.478], [-10.359, -3.941, -13.3], [-2.015, 1.62, -13.394], [-2.059, -1.042, -13.384], [-4.819, 1.482, -13.278], [-4.883, -3.967, -13.225], [-7.274, -1.287, -13.073], [-8.854, -2.51, -13.315], [-3.114, 4.199, -11.181], [-3.155, 0.556, -11.183], [-4.85, 1.441, -11.261], [-0.112, 0.574, -11.043], [-6.524, -5.055, -11.06], [-4.897, -4.006, -11.228], [-6.682, -1.273, -11.12], [-1.502, 3.156, -10.953], [-9.711, -1.314, -10.325], [-3.203, -1.278, -10.873], [-4.966, -2.158, -10.721], [-6.499, 0.612, -10.622], [-8.047, -2.245, -10.2], [-4.726, 3.258, -10.694], [-8.012, -4.154, -10.252], [-1.69, 1.386, -10.234], [-6.476, 0.759, -8.779], [-4.979, -2.091, -8.847], [-4.708, 3.319, -8.842], [-3.254, -1.254, -8.681], [-7.948, -2.223, -8.225], [-9.657, -1.328, -8.264], [-7.954, -4.185, -8.234], [-1.681, 1.287, -8.256], [-4.746, -3.783, -7.838], [-6.349, -1.012, -7.872], [-1.614, 3.134, -7.583], [-6.386, -5.071, -7.545], [-4.959, 1.619, -7.808], [-0.035, 0.385, -7.592], [-3.27, 0.353, -7.63], [-3.181, 4.088, -8.105], [-7.967, -2.714, -5.262], [-6.313, -0.142, -5.545], [-4.846, 2.674, -5.565], [-6.344, -5.409, -5.574], [-4.681, -2.882, -5.56], [-3.208, 0.016, -5.589], [-9.617, -5.426, -5.561], [-0.045, 0.101, -5.558], [-9.58, -1.775, -4.965], [-4.723, -4.715, -4.825], [-3.174, -1.816, -4.902], [-7.994, -4.576, -4.919], [-6.317, -1.976, -4.823], [-4.774, 0.852, -4.822], [-3.239, 3.755, -4.946], [-1.624, 1.005, -4.944], [-9.565, -1.841, -2.917], [-4.783, -4.602, -2.917], [-3.188, -1.841, -2.917], [-7.971, -4.602, -2.917], [-6.377, -1.841, -2.917], [-4.783, 0.92, -2.917], [-3.188, 3.682, -2.917], [-1.594, 0.92, -2.917], [-7.971, -2.761, -2.277], [-6.377, 0.0, -2.277], [-4.783, 2.761, -2.277], [-6.377, -5.522, -2.277], [-4.783, -2.761, -2.277], [-3.188, 0.0, -2.277], [-9.565, -5.522, -2.277], [0.0, 0.0, -2.277], [-7.971, -2.761, -0.32], [-6.377, 0.0, -0.32], [-4.783, 2.761, -0.32], [-6.377, -5.522, -0.32], [-4.783, -2.761, -0.32], [-3.188, 0.0, -0.32], [-9.565, -5.522, -0.32], [0.0, 0.0, -0.32], [-9.565, -1.841, 0.32], [-4.783, -4.602, 0.32], [-3.188, -1.841, 0.32], [-7.971, -4.602, 0.32], [-6.377, -1.841, 0.32], [-4.783, 0.92, 0.32], [-3.188, 3.682, 0.32], [-1.594, 0.92, 0.32], [-9.565, -1.841, 2.277], [-4.783, -4.602, 2.277], [-3.188, -1.841, 2.277], [-7.971, -4.602, 2.277], [-6.377, -1.841, 2.277], [-4.783, 0.92, 2.277], [-3.188, 3.682, 2.277], [-1.594, 0.92, 2.277], [-7.971, -2.761, 2.917], [-6.377, 0.0, 2.917], [-4.783, 2.761, 2.917], [-6.377, -5.522, 2.917], [-4.783, -2.761, 2.917], [-3.188, 0.0, 2.917], [-9.565, -5.522, 2.917], [0.0, 0.0, 2.917], [-7.972, -2.762, 4.873], [-6.377, 0.003, 4.867], [-4.782, 2.767, 4.863], [-6.378, -5.519, 4.867], [-4.783, -2.762, 4.868], [-3.19, 0.003, 4.865], [-9.56, -5.516, 4.872], [0.004, 0.003, 4.868], [-9.565, -1.834, 5.51], [-4.783, -4.603, 5.515], [-3.191, -1.84, 5.509], [-7.964, -4.602, 5.523], [-6.375, -1.838, 5.506], [-4.784, 0.928, 5.509], [-3.192, 3.683, 5.506], [-1.596, 0.92, 5.494], [-1.593, 0.926, 7.434], [-6.387, -1.841, 7.45], [-3.194, -1.841, 7.454], [-4.782, 0.942, 7.454], [-3.195, 3.679, 7.455], [-9.556, -1.818, 7.461], [-4.792, -4.615, 7.464], [-7.952, -4.606, 7.488], [-11.159, -2.756, 8.072], [-1.604, 2.755, 8.073], [-3.19, 0.005, 8.083], [-7.976, -2.75, 8.088], [-6.363, 0.003, 8.098], [-4.793, -2.766, 8.098], [-4.799, 2.775, 8.146], [-6.355, -5.521, 8.176], [-11.149, -2.75, 9.998], [-3.182, 0.02, 10.012], [-4.806, 2.79, 10.032], [-6.347, -0.006, 10.024], [-4.822, -2.792, 10.025], [-9.501, -5.503, 10.018], [-8.005, -2.823, 10.044], [-6.388, -5.496, 10.109], [-7.94, -4.624, 10.611], [-3.223, 3.666, 10.611], [-4.754, 0.998, 10.668], [-3.208, -1.836, 10.672], [-1.581, 0.915, 10.671], [-9.582, -1.799, 10.684], [-6.412, -1.854, 10.695], [-4.757, -4.624, 10.729], [-3.035, 3.674, 12.451], [-3.675, -1.848, 12.509], [-1.485, 0.964, 12.549], [-4.494, 1.052, 12.567], [-6.739, -1.796, 12.563], [-7.41, 0.899, 12.574], [-9.67, -1.933, 12.568], [-8.03, -5.974, 14.458], [-5.451, -3.287, 14.472], [-5.459, -0.555, 14.532], [-8.182, -3.299, 14.534], [-5.884, 2.29, 14.566], [-2.698, -0.511, 14.522], [-3.155, 5.178, 14.571], [-2.852, 2.173, 14.583], [-8.455, -0.507, 14.605], [-6.936, -1.847, 16.53], [-9.607, -4.584, 16.508], [-4.3, 0.907, 16.521], [-9.689, -1.904, 16.543], [-4.381, 3.602, 16.508], [-7.036, 0.828, 16.542], [-6.737, -4.629, 16.502], [-1.397, 0.904, 16.508], [-4.077, -1.904, 16.5], [-8.154, -3.329, 18.527], [-2.824, 2.189, 18.48], [-5.487, -0.58, 18.516], [-8.059, -6.015, 18.558], [-2.737, -0.505, 18.503], [-5.406, -3.255, 18.504], [-8.501, -0.42, 18.521], [-3.178, 5.1, 18.496], [-5.838, 2.327, 18.546], [-6.998, -1.822, 20.541], [-9.638, -4.614, 20.57], [-4.272, 0.947, 20.466], [-9.698, -1.961, 20.562], [-4.356, 3.634, 20.445], [-7.058, 0.857, 20.511], [-6.707, -4.595, 20.49], [-1.438, 0.869, 20.503], [-4.111, -1.86, 20.487]]}, "structure_relaxed_in_r2scan": {"lattice_angstrom": [[-3.188, 5.523, 0.0], [-7.971, -8.284, 0.0], [-3.119, -4.847, 35.842]], "species": ["Al", "Al", "Ti", "Ti", "Al", "Ti", "Ti", "Ti", "Ti", "N", "N", "Al", "N", "Al", "Al", "N", "N", "Al", "N", "N", "Al", "Al", "Al", "Al", "N", "N", "N", "N", "N", "Ga", "N", "Ga", "Ga", "Ga", "Ga", "Ga", "N", "N", "Ga", "N", "N", "Ga", "Ga", "Ga", "Ga", "Ga", "Ga", "Ga", "Ga", "Ga", "N", "N", "N", "N", "N", "N", "N", "N", "Ga", "Ga", "Ga", "Ga", "Ga", "Ga", "Ga", "Ga", "N", "N", "N", "N", "N", "N", "N", "N", "Ga", "Ga", "Ga", "Ga", "Ga", "Ga", "Ga", "Ga", "N", "N", "N", "N", "N", "N", "N", "N", "Ga", "Ga", "Ga", "Ga", "Ga", "Ga", "Ga", "Ga", "N", "N", "N", "N", "N", "N", "N", "N", "Ga", "Ga", "Ga", "Ga", "Ga", "Ga", "Ga", "Ga", "N", "N", "N", "N", "N", "N", "N", "N", "Ga", "Ga", "Ga", "Ga", "Ga", "Ga", "Ga", "Ga", "N", "N", "N", "N", "N", "N", "N", "N", "Ga", "Ga", "Al", "Ga", "Ga", "Ga", "Ga", "Al", "N", "N", "N", "N", "N", "N", "N", "N", "Al", "Al", "Al", "Al", "Al", "Al", "Al", "Al", "Al", "Ti", "Ti", "Ti", "Al", "Ti", "Ti", "Ti", "Al", "Al", "Al", "Al", "Al", "Al", "Al", "Al", "Al", "Ti", "Ti", "Ti", "Al", "Al", "Al", "Ti", "Ti", "Ti", "Al", "Al", "Al", "Al", "Al", "Al", "Al", "Al", "Al"], "cartesian_positions_angstrom": [[-4.878, -1.202, -13.588], [-7.756, -3.991, -13.336], [-10.565, -1.093, -13.423], [-10.642, -3.95, -13.039], [-2.167, 1.621, -13.386], [-2.299, -1.073, -13.317], [-4.928, 1.554, -13.182], [-5.023, -3.928, -13.151], [-7.457, -1.332, -13.007], [-9.069, -2.558, -13.291], [-2.995, 4.214, -10.981], [-3.159, 0.584, -11.136], [-4.879, 1.404, -11.198], [-0.019, 0.609, -10.913], [-6.509, -5.109, -10.993], [-4.91, -4.016, -11.21], [-6.731, -1.275, -11.076], [-1.415, 3.129, -10.881], [-9.641, -1.322, -10.143], [-3.178, -1.268, -10.919], [-4.974, -2.127, -10.77], [-6.523, 0.598, -10.582], [-7.995, -2.262, -10.051], [-4.7, 3.266, -10.744], [-7.945, -4.166, -10.144], [-1.663, 1.361, -10.183], [-6.489, 0.751, -8.734], [-4.976, -2.086, -8.874], [-4.714, 3.296, -8.868], [-3.243, -1.272, -8.706], [-7.93, -2.274, -8.007], [-9.639, -1.354, -8.161], [-7.94, -4.236, -8.155], [-1.672, 1.264, -8.218], [-4.756, -3.769, -7.831], [-6.299, -1.009, -7.827], [-1.621, 3.114, -7.553], [-6.364, -5.089, -7.481], [-4.935, 1.623, -7.816], [-0.038, 0.351, -7.55], [-3.271, 0.334, -7.63], [-3.192, 4.06, -8.103], [-7.956, -2.696, -5.372], [-6.299, -0.131, -5.53], [-4.839, 2.669, -5.572], [-6.336, -5.406, -5.532], [-4.693, -2.868, -5.566], [-3.21, 0.01, -5.585], [-9.61, -5.429, -5.543], [-0.04, 0.092, -5.538], [-9.575, -1.779, -4.941], [-4.709, -4.703, -4.814], [-3.17, -1.821, -4.892], [-7.992, -4.56, -4.908], [-6.321, -1.969, -4.816], [-4.764, 0.856, -4.809], [-3.234, 3.748, -4.925], [-1.625, 0.998, -4.928], [-9.565, -1.841, -2.917], [-4.783, -4.602, -2.917], [-3.188, -1.841, -2.917], [-7.971, -4.602, -2.917], [-6.377, -1.841, -2.917], [-4.783, 0.92, -2.917], [-3.188, 3.682, -2.917], [-1.594, 0.92, -2.917], [-7.971, -2.761, -2.277], [-6.377, 0.0, -2.277], [-4.783, 2.761, -2.277], [-6.377, -5.522, -2.277], [-4.783, -2.761, -2.277], [-3.188, 0.0, -2.277], [-9.565, -5.522, -2.277], [0.0, 0.0, -2.277], [-7.971, -2.761, -0.32], [-6.377, 0.0, -0.32], [-4.783, 2.761, -0.32], [-6.377, -5.522, -0.32], [-4.783, -2.761, -0.32], [-3.188, 0.0, -0.32], [-9.565, -5.522, -0.32], [0.0, 0.0, -0.32], [-9.565, -1.841, 0.32], [-4.783, -4.602, 0.32], [-3.188, -1.841, 0.32], [-7.971, -4.602, 0.32], [-6.377, -1.841, 0.32], [-4.783, 0.92, 0.32], [-3.188, 3.682, 0.32], [-1.594, 0.92, 0.32], [-9.565, -1.841, 2.277], [-4.783, -4.602, 2.277], [-3.188, -1.841, 2.277], [-7.971, -4.602, 2.277], [-6.377, -1.841, 2.277], [-4.783, 0.92, 2.277], [-3.188, 3.682, 2.277], [-1.594, 0.92, 2.277], [-7.971, -2.761, 2.917], [-6.377, 0.0, 2.917], [-4.783, 2.761, 2.917], [-6.377, -5.522, 2.917], [-4.783, -2.761, 2.917], [-3.188, 0.0, 2.917], [-9.565, -5.522, 2.917], [0.0, 0.0, 2.917], [-7.976, -2.764, 4.876], [-6.38, 0.002, 4.87], [-4.786, 2.765, 4.866], [-6.382, -5.52, 4.87], [-4.787, -2.763, 4.87], [-3.193, 0.001, 4.869], [-9.564, -5.518, 4.876], [0.0, 0.001, 4.87], [-9.569, -1.835, 5.506], [-4.786, -4.603, 5.512], [-3.193, -1.841, 5.508], [-7.969, -4.603, 5.521], [-6.378, -1.838, 5.501], [-4.786, 0.928, 5.509], [-3.196, 3.681, 5.506], [-1.598, 0.919, 5.492], [-1.593, 0.926, 7.438], [-6.39, -1.84, 7.45], [-3.196, -1.842, 7.457], [-4.784, 0.941, 7.458], [-3.197, 3.678, 7.46], [-9.559, -1.82, 7.462], [-4.794, -4.613, 7.467], [-7.959, -4.605, 7.496], [-11.159, -2.756, 8.072], [-1.608, 2.753, 8.072], [-3.19, 0.005, 8.076], [-7.978, -2.747, 8.081], [-6.365, 0.003, 8.093], [-4.796, -2.762, 8.091], [-4.801, 2.774, 8.147], [-6.358, -5.522, 8.162], [-11.152, -2.755, 10.009], [-3.185, 0.016, 10.01], [-4.81, 2.784, 10.045], [-6.355, -0.006, 10.029], [-4.825, -2.785, 10.026], [-9.515, -5.507, 10.033], [-8.007, -2.819, 10.049], [-6.4, -5.495, 10.103], [-7.948, -4.623, 10.589], [-3.23, 3.664, 10.622], [-4.756, 0.986, 10.666], [-3.212, -1.836, 10.676], [-1.585, 0.907, 10.674], [-9.588, -1.797, 10.68], [-6.416, -1.851, 10.703], [-4.769, -4.619, 10.708], [-3.087, 3.66, 12.473], [-3.678, -1.856, 12.511], [-1.492, 0.928, 12.543], [-4.533, 0.996, 12.554], [-6.715, -1.797, 12.574], [-7.522, 0.853, 12.562], [-9.642, -1.875, 12.559], [-8.014, -5.976, 14.419], [-5.449, -3.305, 14.467], [-5.436, -0.569, 14.54], [-8.18, -3.327, 14.49], [-5.858, 2.277, 14.547], [-2.68, -0.537, 14.529], [-3.148, 5.181, 14.558], [-2.839, 2.126, 14.581], [-8.439, -0.527, 14.602], [-6.934, -1.875, 16.522], [-9.594, -4.596, 16.498], [-4.276, 0.9, 16.53], [-9.682, -1.938, 16.55], [-4.365, 3.585, 16.499], [-7.027, 0.798, 16.55], [-6.729, -4.664, 16.491], [-1.369, 0.892, 16.517], [-4.058, -1.929, 16.506], [-8.139, -3.37, 18.513], [-2.807, 2.167, 18.462], [-5.459, -0.613, 18.492], [-8.048, -6.035, 18.561], [-2.715, -0.524, 18.511], [-5.396, -3.282, 18.511], [-8.493, -0.439, 18.503], [-3.175, 5.095, 18.495], [-5.825, 2.309, 18.55], [-6.937, -1.823, 20.547], [-9.613, -4.65, 20.588], [-4.269, 0.906, 20.497], [-9.697, -1.963, 20.553], [-4.358, 3.619, 20.448], [-7.071, 0.832, 20.523], [-6.693, -4.608, 20.507], [-1.436, 0.861, 20.507], [-4.098, -1.876, 20.49]]}}, {"contact_face": "(010)", "contact_strains_percent": [-1.0, -5.1], "area_angstrom2": 44.0, "formula": "Al36Ga39N46Ti18", "electron_barrier_eV": 0.34, "hole_barrier_eV": 2.82, "interface_energy_J_per_m2": -0.31, "rough_electron_barrier_at_the_opposite_face_eV": 0.05, "depth_of_the_deepest_atom_whose_bonding_differs_from_the_bulks_angstrom": 5.2, "k_mesh": [6, 4, 1], "largest_force_eV_per_angstrom": 0.086, "relaxation_settled": true, "thickest_mixed_layer_angstrom": 0.9, "contact_atoms": 54, "contact_atoms_over_3.6_angstrom_from_the_semiconductors": 36, "structure_from_the_learned_potential": {"lattice_angstrom": [[4.783, 2.761, 0.0], [-6.377, 5.523, 0.0], [2.634, -0.971, 40.482]], "species": ["Al", "Al", "Al", "Ti", "Ti", "Ti", "Al", "N", "Al", "N", "Al", "Ti", "N", "Ti", "N", "N", "N", "Ti", "Ga", "N", "Ga", "N", "Ga", "N", "N", "Ga", "N", "Ga", "Ga", "Ga", "Ga", "Ga", "Ga", "N", "N", "N", "N", "N", "Ga", "Ga", "Ga", "Ga", "Ga", "N", "N", "N", "N", "N", "Ga", "Ga", "Ga", "Ga", "Ga", "N", "N", "N", "N", "N", "Ga", "Ga", "Ga", "Ga", "Ga", "N", "N", "N", "N", "N", "Ga", "Ga", "Ga", "Ga", "Ga", "N", "N", "N", "N", "N", "Ga", "Ga", "Ga", "Ga", "Ga", "N", "N", "N", "N", "N", "Ga", "Ga", "Ga", "Ga", "Al", "N", "N", "N", "N", "N", "Al", "Al", "Al", "Al", "Al", "Ti", "Ti", "Ti", "Al", "Al", "Al", "Al", "Al", "Al", "Ti", "Ti", "Ti", "Al", "Al", "Al", "Al", "Al", "Al", "Ti", "Ti", "Ti", "Al", "Al", "Al", "Al", "Al", "Al", "Ti", "Ti", "Ti", "Al", "Al", "Al", "Al", "Al", "Al"], "cartesian_positions_angstrom": [[-2.434, 6.925, -13.671], [0.349, 2.385, -13.559], [-3.41, 3.285, -13.544], [-1.042, 4.638, -13.6], [-4.804, 5.556, -13.586], [2.723, 3.772, -13.469], [-0.828, 6.556, -11.652], [-0.899, 4.713, -11.405], [-1.304, 2.843, -11.254], [2.888, 3.727, -11.281], [2.214, 1.897, -11.308], [-2.965, 4.925, -11.248], [-4.854, 5.534, -11.331], [0.999, 4.408, -11.064], [-2.442, 6.722, -10.555], [-2.976, 3.272, -10.207], [0.409, 2.555, -10.285], [-0.144, 0.527, -10.509], [-1.741, 6.303, -8.521], [-0.08, 5.39, -7.775], [-3.166, 3.496, -8.246], [0.05, -0.05, -8.716], [0.085, 3.432, -8.22], [-3.199, 5.391, -7.58], [-1.552, 2.633, -7.525], [-4.94, 6.242, -7.62], [1.661, 2.644, -7.413], [3.42, 3.455, -7.579], [-3.136, 5.496, -5.525], [-1.6, 2.771, -5.515], [-0.03, 5.515, -5.628], [0.003, 0.023, -5.519], [1.579, 2.762, -5.417], [-4.728, 6.433, -4.86], [-3.218, 3.657, -4.946], [-1.575, 6.436, -4.913], [3.168, 3.71, -4.842], [-0.022, 3.702, -4.909], [-4.783, 6.443, -2.917], [-3.188, 3.682, -2.917], [-1.594, 6.443, -2.917], [3.188, 3.682, -2.917], [0.0, 3.682, -2.917], [-3.188, 5.522, -2.277], [-1.594, 2.761, -2.277], [0.0, 5.522, -2.277], [0.0, 0.0, -2.277], [1.594, 2.761, -2.277], [-3.188, 5.522, -0.32], [-1.594, 2.761, -0.32], [0.0, 5.522, -0.32], [0.0, 0.0, -0.32], [1.594, 2.761, -0.32], [-4.783, 6.443, 0.32], [-3.188, 3.682, 0.32], [-1.594, 6.443, 0.32], [3.188, 3.682, 0.32], [0.0, 3.682, 0.32], [-4.783, 6.443, 2.277], [-3.188, 3.682, 2.277], [-1.594, 6.443, 2.277], [3.188, 3.682, 2.277], [0.0, 3.682, 2.277], [-3.188, 5.522, 2.917], [-1.594, 2.761, 2.917], [0.0, 5.522, 2.917], [0.0, 0.0, 2.917], [1.594, 2.761, 2.917], [-3.188, 5.526, 4.859], [-1.596, 2.766, 4.862], [-0.0, 5.528, 4.865], [0.003, 0.002, 4.865], [1.596, 2.762, 4.862], [-4.778, 6.444, 5.519], [-3.19, 3.689, 5.516], [-1.6, 6.443, 5.517], [3.19, 3.684, 5.504], [0.001, 3.685, 5.504], [3.193, 3.685, 7.44], [0.001, 3.689, 7.44], [-1.612, 6.438, 7.458], [-3.193, 3.701, 7.459], [-4.769, 6.441, 7.462], [-1.596, 2.764, 8.086], [-0.006, 5.53, 8.094], [-6.371, 5.522, 8.095], [1.595, 2.771, 8.096], [-3.192, 5.523, 8.186], [-1.588, 2.759, 10.01], [-0.014, 5.542, 10.019], [-6.354, 5.517, 10.021], [1.6, 2.791, 10.024], [-3.193, 5.523, 10.084], [3.22, 3.681, 10.68], [-0.019, 3.698, 10.677], [-4.745, 6.46, 10.692], [-3.198, 3.698, 10.69], [-1.637, 6.43, 10.702], [1.35, 1.215, 12.541], [-2.986, 3.37, 12.546], [-0.155, 3.923, 12.568], [3.316, 3.441, 12.57], [-1.589, 6.452, 12.608], [1.586, 3.69, 14.54], [-5.967, 5.491, 14.603], [-2.023, 4.642, 14.606], [-0.805, 2.306, 14.694], [-3.519, 6.835, 14.721], [0.311, 6.062, 14.735], [-1.603, 6.448, 16.66], [-2.64, 2.781, 16.629], [1.032, 1.83, 16.627], [3.419, 3.211, 16.803], [-3.992, 5.068, 16.852], [-0.246, 4.16, 16.804], [-3.465, 6.906, 18.761], [0.264, 5.989, 18.761], [-0.804, 2.305, 18.75], [1.587, 3.686, 18.75], [-5.862, 5.527, 18.759], [-2.124, 4.608, 18.758], [3.446, 3.226, 20.681], [-3.99, 5.067, 20.687], [-0.271, 4.146, 20.678], [1.057, 1.846, 20.866], [-1.6, 6.449, 20.869], [-2.664, 2.764, 20.864], [-3.454, 6.912, 22.79], [0.256, 5.984, 22.786], [-0.802, 2.303, 22.779], [1.59, 3.684, 22.959], [-5.842, 5.534, 22.966], [-2.139, 4.602, 22.955], [1.066, 1.844, 24.91], [-1.611, 6.454, 24.889], [-2.662, 2.758, 24.879], [-0.284, 4.14, 24.885], [3.468, 3.225, 24.922], [-3.998, 5.074, 24.931]]}, "structure_relaxed_in_r2scan": {"lattice_angstrom": [[4.783, 2.761, 0.0], [-6.377, 5.523, 0.0], [2.577, -0.998, 40.415]], "species": ["Al", "Al", "Al", "Ti", "Ti", "Ti", "Al", "N", "Al", "N", "Al", "Ti", "N", "Ti", "N", "N", "N", "Ti", "Ga", "N", "Ga", "N", "Ga", "N", "N", "Ga", "N", "Ga", "Ga", "Ga", "Ga", "Ga", "Ga", "N", "N", "N", "N", "N", "Ga", "Ga", "Ga", "Ga", "Ga", "N", "N", "N", "N", "N", "Ga", "Ga", "Ga", "Ga", "Ga", "N", "N", "N", "N", "N", "Ga", "Ga", "Ga", "Ga", "Ga", "N", "N", "N", "N", "N", "Ga", "Ga", "Ga", "Ga", "Ga", "N", "N", "N", "N", "N", "Ga", "Ga", "Ga", "Ga", "Ga", "N", "N", "N", "N", "N", "Ga", "Ga", "Ga", "Ga", "Al", "N", "N", "N", "N", "N", "Al", "Al", "Al", "Al", "Al", "Ti", "Ti", "Ti", "Al", "Al", "Al", "Al", "Al", "Al", "Ti", "Ti", "Ti", "Al", "Al", "Al", "Al", "Al", "Al", "Ti", "Ti", "Ti", "Al", "Al", "Al", "Al", "Al", "Al", "Ti", "Ti", "Ti", "Al", "Al", "Al", "Al", "Al", "Al"], "cartesian_positions_angstrom": [[-2.357, 6.967, -13.613], [0.39, 2.393, -13.496], [-3.372, 3.298, -13.488], [-1.011, 4.648, -13.566], [-4.721, 5.594, -13.541], [2.77, 3.784, -13.417], [-0.723, 6.589, -11.606], [-0.845, 4.736, -11.398], [-1.215, 2.865, -11.195], [2.939, 3.748, -11.241], [2.292, 1.923, -11.228], [-2.887, 4.89, -11.269], [-4.746, 5.604, -11.279], [1.073, 4.484, -11.094], [-2.343, 6.741, -10.478], [-2.888, 3.288, -10.146], [0.46, 2.629, -10.202], [-0.079, 0.533, -10.539], [-1.611, 6.339, -8.553], [0.006, 5.409, -7.732], [-3.071, 3.492, -8.24], [0.206, 0.014, -8.684], [0.146, 3.452, -8.28], [-3.086, 5.411, -7.578], [-1.471, 2.643, -7.486], [-4.696, 6.356, -7.87], [1.747, 2.681, -7.434], [3.56, 3.466, -7.536], [-3.134, 5.502, -5.542], [-1.58, 2.776, -5.511], [-0.011, 5.518, -5.645], [-0.036, 0.02, -5.515], [1.592, 2.755, -5.448], [-4.749, 6.422, -4.876], [-3.203, 3.67, -4.931], [-1.569, 6.431, -4.896], [3.135, 3.726, -4.796], [0.0, 3.705, -4.897], [-4.783, 6.443, -2.917], [-3.188, 3.682, -2.917], [-1.594, 6.443, -2.917], [3.188, 3.682, -2.917], [0.0, 3.682, -2.917], [-3.188, 5.522, -2.277], [-1.594, 2.761, -2.277], [0.0, 5.522, -2.277], [0.0, 0.0, -2.277], [1.594, 2.761, -2.277], [-3.188, 5.522, -0.32], [-1.594, 2.761, -0.32], [0.0, 5.522, -0.32], [0.0, 0.0, -0.32], [1.594, 2.761, -0.32], [-4.783, 6.443, 0.32], [-3.188, 3.682, 0.32], [-1.594, 6.443, 0.32], [3.188, 3.682, 0.32], [0.0, 3.682, 0.32], [-4.783, 6.443, 2.277], [-3.188, 3.682, 2.277], [-1.594, 6.443, 2.277], [3.188, 3.682, 2.277], [0.0, 3.682, 2.277], [-3.188, 5.522, 2.917], [-1.594, 2.761, 2.917], [0.0, 5.522, 2.917], [0.0, 0.0, 2.917], [1.594, 2.761, 2.917], [-3.189, 5.523, 4.867], [-1.596, 2.763, 4.871], [-0.001, 5.526, 4.873], [0.003, -0.002, 4.874], [1.596, 2.759, 4.87], [-4.778, 6.441, 5.513], [-3.189, 3.688, 5.51], [-1.601, 6.44, 5.513], [3.191, 3.682, 5.499], [0.001, 3.683, 5.498], [3.195, 3.68, 7.45], [0.003, 3.684, 7.447], [-1.612, 6.436, 7.47], [-3.193, 3.698, 7.465], [-4.768, 6.438, 7.471], [-1.596, 2.761, 8.068], [-0.004, 5.526, 8.075], [-6.367, 5.521, 8.085], [1.596, 2.766, 8.082], [-3.192, 5.519, 8.181], [-1.594, 2.757, 10.008], [-0.015, 5.533, 10.017], [-6.343, 5.514, 10.036], [1.604, 2.788, 10.033], [-3.195, 5.513, 10.106], [3.229, 3.679, 10.654], [-0.021, 3.692, 10.649], [-4.742, 6.465, 10.693], [-3.201, 3.682, 10.684], [-1.63, 6.426, 10.68], [1.336, 1.249, 12.563], [-2.967, 3.344, 12.558], [-0.125, 3.932, 12.542], [3.29, 3.422, 12.546], [-1.585, 6.445, 12.592], [1.583, 3.672, 14.464], [-5.981, 5.462, 14.57], [-2.014, 4.652, 14.568], [-0.808, 2.295, 14.616], [-3.533, 6.811, 14.715], [0.326, 6.064, 14.718], [-1.604, 6.438, 16.637], [-2.637, 2.776, 16.584], [1.024, 1.816, 16.583], [3.41, 3.2, 16.766], [-3.994, 5.058, 16.831], [-0.241, 4.154, 16.764], [-3.471, 6.899, 18.726], [0.265, 5.978, 18.725], [-0.807, 2.296, 18.701], [1.585, 3.676, 18.707], [-5.864, 5.516, 18.722], [-2.124, 4.6, 18.721], [3.441, 3.219, 20.643], [-3.993, 5.058, 20.641], [-0.271, 4.136, 20.637], [1.056, 1.834, 20.834], [-1.601, 6.44, 20.835], [-2.668, 2.758, 20.832], [-3.461, 6.902, 22.74], [0.259, 5.976, 22.742], [-0.806, 2.296, 22.738], [1.59, 3.676, 22.935], [-5.85, 5.522, 22.942], [-2.137, 4.599, 22.931], [1.05, 1.827, 24.884], [-1.609, 6.448, 24.856], [-2.657, 2.759, 24.856], [-0.28, 4.131, 24.85], [3.458, 3.218, 24.896], [-3.992, 5.07, 24.898]]}}], "notes_on_the_results": {"notes": ["in cells 1, 2 and 3 one or more of the contact's atoms have at least four N neighbours, as in their nitride, which the mixed layer's thickness can miss; the barrier is that of this reacted interface", "in cells 1, 2 and 3 the two interfaces together hold much more N than the semiconductor's formula gives, as the search could add and remove atoms; a real contact with less N to draw on could have another barrier", "in 1 of its 3 cells the two crystals have mixed, so the interface isn't abrupt: the barrier there is that of the mixed layer found, and not of the contact's own crystal and face, and the interface energy includes the heat of that reaction, as far as this thin cell and short search let it go", "the search could add or remove atoms at the chemical potentials given, as if from a reservoir, and the interface energy includes what that gained; had the two crystals been their only source, with pure elements left over, the same cells would give 0.52 J/m², or less if those elements reacted in turn"]}, "run_times": ["structure search with the learned potential PET-MAD, 3 runs (139 to 197 atoms): 745 to 853 s each on 16 vCPUs (AMD EPYC).", "r²SCAN relaxation in our DFT code, 3 runs (139 to 197 atoms): 222 to 472 s each on 16 vCPUs (AMD EPYC, Intel Xeon).", "r²SCAN single point in our DFT code (189 atoms): 2,127 s on 16 vCPUs (Intel Xeon).", "r²SCAN single point in our DFT code, 2 runs (139 to 197 atoms): 142 to 184 s each on 16 vCPUs (AMD EPYC)."]}